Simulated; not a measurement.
{"formula": "Ba2EuBiO6", "space_group": "P-1", "property": "Bader charges", "method": {"name": "r²SCAN, with Bader's analysis of the density", "program": "our DFT code", "known_error": "In our tests on over 100 crystals, our DFT code's and VASP's mean charges of an element differed by 0.01 e in the median, and by about 0.3 e at most, in perchlorates, where our DFT code's match a calculation with all the electrons."}, "notes": ["A Bader charge is not an oxidation state: in a salt it's usually smaller, and in an alloy it also counts how the atoms share the space.", "Our own script averages the atoms' charges, and gives any maximum of the density on a bond between two like atoms of a non-metal or metalloid to those atoms.", "The values leave out spin–orbit coupling.", "The remaining notes are on the crystal's structure and ground state.", "The crystal's structure is within 0.1 Å of space group R-3.", "r²SCAN puts Eu's filled 4f levels too high, which narrows the gap of a compound of divalent Eu or closes it, and its volume can be 5% too small. It also binds trivalent Eu too weakly, by about 0.6 eV for each Eu atom beyond its usual error, in our test against measurement.", "Beside the open 4f shell of trivalent Ce, Eu or Yb, the gap in r²SCAN usually opens at the 4f levels, and was 4 to 8 times too narrow in our tests on five oxides.", "r²SCAN can choose the wrong magnetic order, or give one to a crystal that really has none."], "caution": "The crystal's structure or ground state is in some doubt; see the notes after the results.", "values": {"mean_charges_e": {"Ba": 1.59, "Eu": 2.06, "Bi": 2.58, "O": -1.3}, "mean_basin_volumes_Å3": {"Ba": 23.8, "Eu": 14.5, "Bi": 12.2, "O": 14.7}}, "structure": {"cell": {"a": 6.092, "b": 6.095, "c": 6.096, "alpha": 60.7, "beta": 60.76, "gamma": 60.71}, "sites": [["Ba", "2i", 0.2509, 0.2511, 0.2519], ["Eu", "1a", 0, 0, 0], ["Bi", "1h", 0.5, 0.5, 0.5], ["O", "2i", 0.207, 0.3126, 0.7337], ["O", "2i", 0.2604, 0.7925, 0.6877], ["O", "2i", 0.315, 0.7376, 0.2049]], "relaxed_in": "r²SCAN", "starting_structure": "a guess, made by putting other elements into another crystal's structure, and relaxing or resizing it with learned potentials"}, "ground_state": {"method": "r²SCAN", "program": "our DFT code", "energy_above_hull_meV_per_atom": 0, "magnetic_order": "antiferromagnetic"}, "notes_on_the_results": {"notes": ["The remaining notes are on the crystal's structure and ground state.", "The crystal's relaxation began in space group C2/m with 10 atoms in the primitive cell, and didn't keep that symmetry.", "Its Eu has a moment of about 6 μB, which marks it as trivalent, or nearly so. The real trivalent ion has no moment in its ground state, since its orbital moment, which is left out here, cancels its spin. r²SCAN also puts its one empty majority-spin 4f level at or just above the Fermi level, which closes any real gap or makes it far too narrow."]}, "run_times": {"this_property": ["Our DFT code, r²SCAN single point with Bader charges (20 atoms, 108 k-points, spin-polarised): 9.6 min on 16 vCPUs (Intel Xeon)."]}}